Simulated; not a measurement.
{"formula": "KLaMo2O8", "space_group": "P-3m1", "property": "refractive index and optical absorption", "method": {"name": "r²SCAN by independent particles, moved to HSE06's gap, without excitons, local fields, phonons or spin–orbit coupling", "program": "dft", "known_error": "In our tests on 54 crystals with direct gaps over 1.2 eV, it missed the refractive index measured below the gap by 3% on average, while Abbe numbers were about a quarter too high, and absorption near the edge was often only half the measured."}, "notes": ["r²SCAN misplaces the f levels of La, so the transitions from or to them are unreliable.", "The onsets share the error of HSE06's gap. In our tests on 35 oxides of early transition metals to which it gave over 4 eV, HSE06's gap was always wider than the measured one, mostly an edge of absorption, by 1.0 eV on average.", "The remaining notes are on the crystal's structure and ground state.", "In a wide-gap oxide of Ti, V, Nb, Ta, Mo or W, the gap in r²SCAN is typically 0 to 15% below the measured edge of absorption, by our tests."], "caution": "The crystal's structure or ground state is in some doubt; see the notes after the results.", "structure": {"cell": {"a": 6.064, "c": 7.572}, "sites": [["K", "1a", 0, 0, 0], ["La", "1b", 0, 0, 0.5], ["Mo", "2d", "1/3", "2/3", 0.2153], ["O", "2d", "1/3", "2/3", 0.9881], ["O", "6i", 0.173, 0.827, 0.2932]], "relaxed_in": "r²SCAN", "starting_structure": "a calculated one from the Open Quantum Materials Database"}, "values": {"refractive_index_at_long_wavelengths": 1.79, "electronic_permittivity": 3.21, "refractive_index_at_589_nm": 1.83, "refractive_index_at_589_nm_by_polarisation": {"across c": 1.81, "along c": 1.86}, "birefringence_at_long_wavelengths": 0.051, "birefringence_at_589_nm": 0.052, "abbe_number": 30, "onset_of_direct_absorption_at_1_per_μm_eV": 5.68, "onset_above_band_gap_eV": 0.04, "onset_of_direct_absorption_at_10_per_μm_eV": 5.81, "direct_absorption_at_589_nm_per_μm": 0, "efficiency_of_an_ideal_solar_cell_0.5_μm_thick_by_direct_absorption_percent": 0.0}, "ground_state": {"method": "r²SCAN", "program": "dft", "energy_above_hull_meV_per_atom": 64, "magnetic_order": "none"}, "notes_on_the_results": {"notes": ["Every transition is moved up by 1.03 eV, which makes the least direct gap 5.67 eV, as in HSE06. The band gap in HSE06 is 5.64 eV, and without phonons nothing is absorbed between the two.", "The transition across r²SCAN's least direct gap, at Γ, is weak: its Kane energy 2|p|²/m is 0.91 eV, as a mean over polarisations (0.43 across c and 1.9 along c). Several states lie at each end, and the Kane energy is summed over those at one end. The first transition at that point whose mean Kane energy is 1 eV or more lies 0.13 eV higher.", "The polarisations' onsets lie close together: their spread, from where one reaches 1 per μm to where all do, is 0.02 eV.", "Up to 13 eV, the mean ε₂, smoothed by 0.1 eV, has peaks of 6.9 at 6.2 eV, 3.4 at 7.3 eV, 5.5 at 8.8 eV and 2.7 at 11.0 eV.", "The remaining notes are on the crystal's structure and ground state.", "The crystal lies 64 meV per atom above another structure of this formula, one from our own calculations in space group I-4."]}, "run_times": {"this_property": ["HSE06 single point with band energies (12 atoms, 18 k-points, bands at 2 k-points): 12 s on 16 vCPUs (Intel Xeon).", "r²SCAN single point with independent-particle optics (12 atoms, 100 k-points, 117 bands, k·p interpolation between the k-points): 92 s on 4 vCPUs (Intel Xeon).", "r²SCAN single point with independent-particle optics (12 atoms, 100 k-points, 1 k-point for the optics, 50 empty bands): 36 s on 4 vCPUs (Intel Xeon).", "Together these used 12 vCPU-minutes."]}}